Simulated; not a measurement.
{"series": "Capture at the levels of Cu_Zn–v_Zn in wurtzite ZnO", "what_changes": "the charge", "about": "These values are gathered from the members' own records, and the series may have further members that aren't given here. A pair of members is compared in the methods that have both. The methods disagree on it if two put it in opposite orders, each by more than any stated margin, and it's otherwise too close to tell if one is within that margin. Signs are counted likewise. A percentage is null where the mean size is within the margin. Agreement between methods doesn't show that they're right.", "quantities": [{"quantity": "the level above the valence band, in eV", "methods_and_checks": ["DFT, in supercells of 120 to 224 sites, with the screened hybrid HSE06, r²SCAN with 1/ε∞ of exact exchange (DD-r²SCAN), the middle-range hybrid HISS and plain r²SCAN. Each has its own band edges and its own curves, along the line between the two charges' minima. A small v is a vacancy. HSE06's levels passed their lab check, missing 55 measured ones, mostly in Si, Ge and GaN, by 0.13 eV on average (10% of the gap), while HISS's and r²SCAN's failed it. HSE06's differences within a host missed by 0.14 eV, nearly their own mean size, its only three in oxides were about 0.4 eV too shallow, and no gate oxide or silicon nitride was checked."], "members": [{"member": "(+1/0)", "note": "Its own record has further notes. It's outside the gap in r²SCAN.", "HSE06": 0.39, "DD-r²SCAN": 0.9}, {"member": "(0/-1)", "note": "Its own record has further notes.", "HSE06": 0.77, "DD-r²SCAN": 1.27, "r²SCAN": 0.23}, {"member": "(-1/-2)", "note": "Its own record has further notes.", "HSE06": 1.13, "DD-r²SCAN": 1.51, "HISS": 1.48, "r²SCAN": 0.85}]}, {"quantity": "the mean of the two charges' relaxation energies, in eV", "methods_and_checks": ["DFT, in supercells of 120 to 224 sites, with the screened hybrid HSE06, r²SCAN with 1/ε∞ of exact exchange (DD-r²SCAN), the middle-range hybrid HISS and plain r²SCAN. Each has its own band edges and its own curves, along the line between the two charges' minima. A small v is a vacancy. These missed their lab check: 20 in HSE06, mostly in GaN, were too large by 0.17 eV on average (53% of their mean), as an offset and not a factor, though changes within a host were good to 28%."], "members": [{"member": "(+1/0)", "note": "Its own record has further notes.", "HSE06": 0.63, "DD-r²SCAN": 0.85, "r²SCAN": 0.23}, {"member": "(0/-1)", "note": "Its own record has further notes.", "HSE06": 0.72, "DD-r²SCAN": 0.88}, {"member": "(-1/-2)", "note": "Its own record has further notes.", "HSE06": 0.63, "DD-r²SCAN": 0.75, "HISS": 0.93, "r²SCAN": 0.41}]}, {"quantity": "the classical barrier to capturing an electron, in eV, where the level is in the gap and the curves give one under 2.5", "methods_and_checks": ["DFT, in supercells of 120 to 224 sites, with the screened hybrid HSE06, r²SCAN with 1/ε∞ of exact exchange (DD-r²SCAN), the middle-range hybrid HISS and plain r²SCAN. Each has its own band edges and its own curves, along the line between the two charges' minima. A small v is a vacancy. These missed their lab check: half of 16 in HSE06 were 0.12 to 2.3 eV where the measured activation energy is under 0.09, so a high one doesn't show that the real capture is slow."], "members": [{"member": "(+1/0)", "note": "Its own record has further notes. HSE06's is 0.6 to 1.2, by where the extension begins. DD-r²SCAN's rests on an extended curve. In HSE06 the range of the electron's barrier includes an extension from a point at which two orbitals seem to mix, which tends to be too high."}, {"member": "(0/-1)", "note": "Its own record has further notes. HSE06's and DD-r²SCAN's rest on an extended curve."}, {"member": "(-1/-2)", "note": "Its own record has further notes.", "r²SCAN": 0.0}]}, {"quantity": "the classical barrier to capturing a hole, in eV, where the level is in the gap and the curves give one under 2.5", "methods_and_checks": ["DFT, in supercells of 120 to 224 sites, with the screened hybrid HSE06, r²SCAN with 1/ε∞ of exact exchange (DD-r²SCAN), the middle-range hybrid HISS and plain r²SCAN. Each has its own band edges and its own curves, along the line between the two charges' minima. A small v is a vacancy. These missed their lab check: half of 16 in HSE06 were 0.12 to 2.3 eV where the measured activation energy is under 0.09, so a high one doesn't show that the real capture is slow."], "members": [{"member": "(+1/0)", "note": "Its own record has further notes. DD-r²SCAN's rests on an extended curve.", "HSE06": 0.02, "DD-r²SCAN": 0.0}, {"member": "(0/-1)", "note": "Its own record has further notes. HSE06's and DD-r²SCAN's rest on an extended curve.", "HSE06": 0.01, "DD-r²SCAN": 0.08, "r²SCAN": 0.0}, {"member": "(-1/-2)", "note": "Its own record has further notes. HSE06's, DD-r²SCAN's, HISS's and r²SCAN's rest on an extended curve."}]}]}